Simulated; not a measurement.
{"formula": "Na5CmO5", "space_group": "C2/m", "property": "band gap", "method": {"name": "HSE06, without phonons or spin–orbit coupling", "program": "dft", "known_error": "We have no test on such magnets, and in our tests on four magnetic dioxides of actinides HSE06 missed the measured gap by 0.3 eV on average."}, "notes": ["The least direct gap is taken within one spin.", "HSE06 with spin–orbit coupling isn't set up here for magnets.", "Coordinates of k are in the reciprocal axes of the conventional cell.", "The remaining notes are on the crystal's structure and ground state.", "Nearly all the compounds of Cm from which the hull is built are copies of like elements' compounds, so a missing competing phase is likelier than usual.", "A partly filled 5f shell has several states in r²SCAN, and a calculation can end in one that is up to 0.1 eV per atom above the lowest, with another gap and another ranking of the magnetic orders.", "The ground state's moments on curium are the spins alone, without the orbital moments that spin–orbit coupling brings. The real moments on curium, and their order, may be quite different, or they may vanish.", "r²SCAN can choose the wrong magnetic order in a metal."], "caution": "The crystal's structure or ground state is in some doubt; see the notes after the results.", "values": {"band_gap_eV": 0.59, "gap_type": "indirect, but nearly direct", "valence_top_at": "Γ", "conduction_bottom_at": "zone-boundary point k = (0, 0, 0.5)", "least_direct_gap_eV": 0.6, "least_direct_gap_at": "zone-boundary point k = (0, 0, 0.5)", "band_gap_with_spin_orbit_eV": null}, "structure": {"cell": {"a": 10.786, "b": 4.65, "c": 6.524, "beta": 108.7}, "sites": [["Na", "2a", 0, 0, 0], ["Na", "4i", 0.3048, 0, 0.1746], ["Na", "4i", 0.3232, 0, 0.644], ["Cm", "2c", 0, 0, 0.5], ["O", "2d", 0, 0.5, 0.5], ["O", "4i", 0.1392, 0, 0.3381], ["O", "4i", 0.1522, 0, 0.8079]], "relaxed_in": "r²SCAN", "starting_structure": "a guess, made by putting other elements into another crystal's structure, with its cell estimated from like compounds, by learned potentials and a fit to DFT's volumes"}, "ground_state": {"method": "r²SCAN", "program": "dft", "energy_above_hull_meV_per_atom": 0, "band_gap_eV": 0.0, "band_gap_with_spin_orbit_eV": 0.0, "magnetic_order": "ferromagnetic"}, "notes_on_the_results": {"notes": ["Both edges belong to the majority spin.", "The structure was relaxed as a metal's, since r²SCAN leaves it no gap.", "The remaining notes are on the crystal's structure and ground state.", "The gap depends on the magnetic order: on the k-points of the final runs in r²SCAN, an order with opposed spins at +6.4 meV per Cm has a gap of about 0.5 eV, where the given order has none.", "r²SCAN puts the filled 5f levels of curium too high and the empty ones too low, which can close a gap, and then makes its magnetic order unreliable. Such salts are usually insulators, so the real crystal may well have a gap."]}, "run_times": {"this_property": ["HSE06 single point with band energies, 2 runs (11 atoms, 108 k-points, spin-polarised): 3.2 min (bands at 5 k-points) and 4.5 min (bands at 11 k-points) on 16 vCPUs (Intel Xeon).", "PBEsol+U single point, 6 runs (11 atoms, 16 k-points, spin-polarised): 3 to 10 s each on 4 vCPUs, summing to 43 s.", "PBEsol+U search for the lowest filling of the orbitals (11 atoms, 16 k-points, spin-polarised, light settings): 70 s on 4 vCPUs (Intel Xeon).", "HSE06 single point (11 atoms, 108 k-points, spin-polarised): 3.8 min on 16 vCPUs (Intel Xeon).", "Together these used 3.2 vCPU-hours."]}}